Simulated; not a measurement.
{"formula": "Y2Ni2Pt5Zn", "space_group": "P4/mbm", "property": "plasma frequency and Fermi velocity", "method": {"name": "r²SCAN", "program": "The DFT code and BoltzTraP2 26.3.1", "known_error": "In our tests on 28 metals, its plasma frequencies missed the measured ones by 13% in the median and were mostly too high, most of all in the magnets Fe and FeSn, at 1.7 and 2.6 times the measured."}, "notes": ["BoltzTraP2 interpolated the bands from 1088 irreducible k-points. The sums over the Fermi surface are at 300 K, without spin–orbit coupling. The plasma frequency is Drude's, unscreened. All electrons are taken to have one mean free path λ, which isn't calculated. Correlations that make electrons heavier are left out.", "These are the figures of the magnetic order that is given, and can change much with that order."], "caution": "The crystal's structure or ground state is in some doubt; see the notes after the results.", "structure": {"cell": {"a": 9.136, "c": 3.901}, "sites": [["Y", "4g", 0.1751, 0.6751, 0], ["Ni", "4g", 0.3767, 0.8767, 0], ["Pt", "2c", 0, 0.5, 0.5], ["Pt", "8j", 0.0679, 0.2047, 0.5], ["Zn", "2a", 0, 0, 0]], "relaxed_in": "r²SCAN", "starting_structure": "a calculated one from the Alexandria database"}, "values": {"plasma_frequency_eV": 2.92, "rms_fermi_velocity_1e5_m_per_s": 3.1, "resistivity_times_mean_free_path_1e-16_ohm_m2": 20.1, "lowest_plasma_frequency_eV": 2.87, "highest_plasma_frequency_eV": 3.03, "resistivity_times_mean_free_path_along_best_axis_1e-16_ohm_m2": 18.6, "resistivity_times_mean_free_path_along_worst_axis_1e-16_ohm_m2": 21.0, "spin_polarisation_of_current_percent": 3}, "ground_state": {"method": "r²SCAN", "program": "dft", "energy_above_hull_meV_per_atom": 37, "magnetic_order": "ferromagnetic"}, "notes_on_the_results": {"notes": ["The plasma frequency is 2.87 eV in the ab plane and 3.03 along c, with a root mean square of 2.92.", "The resistivity times λ is 21.0 × 10⁻¹⁶ Ω m² in the ab plane and 18.6 along c, with a harmonic mean of 20.1.", "The mean plasma frequency is 2.09 eV for the majority spin and 2.04 eV for the minority spin, which add in squares. In these sums the two spins have 0.18 and 0.38 states per eV and atom, with root-mean-square velocities of 3.95 and 2.62 × 10⁵ m/s. With one relaxation time, the current's spin polarisation is 3%, in favour of the majority spin.", "The remaining notes are on the crystal's structure and ground state.", "DFT often gives a metal weak moments that the real one lacks, so this one's may not be real."]}, "run_times": {"this_property": ["r²SCAN single point with band energies, 17 runs (20 atoms, 256 k-points, spin-polarised): from 22 s (bands at 36 k-points) to 3.2 min (bands at 272 k-points) on 16 vCPUs, summing to 37 min.", "BoltzTraP2, band interpolation and Boltzmann transport, 5 runs (20 atoms): from 4 s (24 bands, 36 irreducible k-points) to 16 s (24 bands, 1,088 irreducible k-points) on 4 vCPUs (AMD EPYC), summing to 36 s.", "Together these used 9.9 vCPU-hours."]}}